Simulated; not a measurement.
{"formula": "Mg3RhPd", "space_group": "Cmcm", "property": "Bader charges", "method": {"name": "r²SCAN, with Bader's analysis of the density", "program": "our DFT code", "known_error": "In our tests on over 100 crystals, our DFT code's and VASP's mean charges of an element differed by 0.01 e in the median, and by about 0.3 e at most, in perchlorates, where our DFT code's match a calculation with all the electrons."}, "notes": ["Sites are numbered by element in the order of the structure's list, and are given only where an element's atoms differ by 0.05 e or more.", "A Bader charge is not an oxidation state: in a salt it's usually smaller, and in an alloy it also counts how the atoms share the space.", "Our own script averages the atoms' charges, and gives any maximum of the density on a bond between two like atoms of a non-metal or metalloid to those atoms.", "Electrons between the atoms, as in an electride, count as an atom's unless the density has a maximum there."], "values": {"mean_charges_e": {"Mg": 1.5, "Rh": -2.42, "Pd": -2.07}, "charges_of_unlike_sites_e": {"Mg1": 1.47, "Mg2": 1.58, "Mg3": 1.44}, "mean_basin_volumes_Å3": {"Mg": 6.5, "Rh": 32.6, "Pd": 30.0}}, "structure": {"cell": {"a": 4.442, "b": 16.639, "c": 4.441}, "sites": [["Mg", "4c", 0, 0.0655, 0.25], ["Mg", "4c", 0, 0.2496, 0.25], ["Mg", "4c", 0, 0.4322, 0.25], ["Rh", "4c", 0, 0.8464, 0.25], ["Pd", "4c", 0, 0.6558, 0.25]], "relaxed_in": "r²SCAN", "starting_structure": "a calculated one from the Alexandria database"}, "ground_state": {"method": "r²SCAN", "program": "our DFT code", "energy_above_hull_meV_per_atom": 7, "magnetic_order": "none"}, "run_times": {"this_property": ["Our DFT code, r²SCAN single point with Bader charges (10 atoms, 512 k-points): 20 s on 4 vCPUs (AMD EPYC)."]}}